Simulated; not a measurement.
{"formula": "Cu3SiS4", "space_group": "Pmn2_1", "property": "optical response and colour of a metal", "method": {"name": "r²SCAN", "program": "dft", "known_error": "In our tests on 21 metals, its reflectance near 633 nm missed the measured one by 4 percentage points in the median, but by 19 to 28 in copper, TiN and AuAl₂, and in an earlier test by 38 in VN."}, "notes": ["The spectrum is that of independent particles, without local fields or spin–orbit coupling. The free electrons' damping isn't calculated, but taken as 0.1 eV. The transitions between bands are smeared by 0.1 eV, and their lifetimes, which would smooth peaks and dips, are left out.", "A reflectance is a flat surface's at normal incidence, and the colour is that of its mirror reflection in daylight. They and ε are means over polarisations. The film is free-standing and has that mean ε, and the sunlight is AM1.5G. The sphere is far smaller than the wavelength, and a value for a range is a mean over photon energy.", "r²SCAN puts the filled d bands of Cu too high, so any transitions from them begin too low, in a true metal by some tenths of an eV.", "The lowest plasmon is taken as the first energy at which ε₁ rises through zero with an ε₂ under 2, or under 5 if that zero is sharp. The strongest peak of energy loss can lie far higher."], "structure": {"cell": {"a": 7.235, "b": 6.311, "c": 6.103}, "sites": [["Cu", "2a", 0, 0.1536, 0], ["Cu", "4b", 0.2491, 0.3285, 0.4995], ["Si", "2a", 0, 0.8288, 0.5074], ["S", "2a", 0, 0.1491, 0.629], ["S", "2a", 0, 0.8256, 0.1547], ["S", "4b", 0.2423, 0.6699, 0.6269]], "relaxed_in": "r²SCAN", "starting_structure": "a calculated one from the Open Quantum Materials Database"}, "values": {"unscreened_plasma_energy_of_free_electrons_eV": 2.18, "least_unscreened_plasma_energy_over_polarisations_eV": 1.87, "polarisation_of_plasmon_and_onset": "along c", "lowest_plasmon_eV": 1.2, "interband_onset_eV": null, "width_of_clear_window_above_plasmon_eV": 2.16, "reflectance_percent": {"450 nm": 19, "550 nm": 16, "633 nm": 14, "650 nm": 13}, "permittivity_at_633_nm": {"ε1": 4.6, "ε2": 0.61}, "interband_ε2": {"0.5 eV": 20, "0.75 eV": 8.4, "1 eV": 3.8, "1.25 eV": 1.3, "1.5 eV": 0.88, "2 eV": 0.65, "3 eV": 0.11, "5 eV": 8.8}, "colour_CIELAB": {"L*": 46, "a*": 2, "b*": -7, "C*": 8}, "sunlight_absorbed_by_an_opaque_piece_percent": 73, "daylight_through_a_10_nm_film_percent": 86, "width_of_hyperbolic_range_eV": 0.0, "absorption_of_a_small_sphere_in_water_um2_per_um3": {"400 to 700 nm": 1.7, "700 to 1350 nm": 15}, "mean_interband_ε2_from_800_to_2500_nm": 5.6}, "ground_state": {"method": "r²SCAN", "program": "dft", "energy_above_hull_meV_per_atom": 0, "magnetic_order": "none"}, "notes_on_the_results": {"notes": ["The free electrons' plasma energy is 2.18 eV (2.2 along a, 1.9 along b and 2.4 along c). The plasmon is given for light polarised along c, where the crystal conducts best. With the transitions between bands, the lowest plasmon lies at 1.20 eV, where that polarisation's ε₁ rises through zero and ε₂, with the free electrons' part, is 1.3. By axis, the lowest plasmons are: 1.39 eV along a, 1.31 eV along b and 1.20 eV along c.", "Up to 8 eV, the mean ε₂ of the transitions between bands has local peaks of 1.2 at 2.2 eV and 10 at 4.5 eV. For light polarised along c, the ε₂ of the transitions between bands is already over 1 at 0.3 eV, the lowest energy that is looked at, so no onset is given. But it falls under 1 higher up. Counting only energies below 5 eV, it stays there longest from 1.20 eV, and that stretch ends at 3.35 eV. It stays under 1 from the plasmon up to 3.35 eV, which is a clear window of 2.16 eV.", "At 633 nm, depending on the polarisation, it reflects 12% along a, 14% along b and 15% along c, a contrast of 4 points by the unrounded values.", "Between 0.5 and 5 eV, a small sphere of it in water absorbs with its most prominent peak at 1.14 eV, where its cross-section for each volume is 38 μm² per μm³ and ε is −2.6 + 2.1i for the polarisation that absorbs most. The sphere's plasmon needs ε₁ near −3.5 and a small ε₂.", "From 1.20 eV to 1.38 eV, ε₁ is negative for one polarisation and positive for another. But to count as hyperbolic it has to be larger in size than ε₂ in both, and no such range is 0.05 eV wide. Within that stretch it comes nearest at 1.26 eV, where ε is −1.5 + 1.9i along a, −0.64 + 1.5i along b and 0.76 + 1.1i along c."]}, "run_times": {"this_property": ["r²SCAN single point with independent-particle optics (16 atoms, 200 k-points, 100-point k-mesh for the optics, 168 bands, k·p interpolation between the k-points): 2.6 min on 4 vCPUs (AMD EPYC)."]}}